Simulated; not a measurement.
{"formula": "SiS", "space_group": "Cmc2_1", "property": "vacancy", "of": {"defect": "S vacancy", "charge": 0}, "method": {"name": "r²SCAN+rVV10 supercell, relaxed in a fixed cell", "program": "dft", "known_error": "In 25 pure metals the vacancy's energy was 0.3 eV from the measured one on average and up to 1.1 eV off, and five vacancies other than O's in compounds with a gap were 0.2 to 1.1 eV too low; no alloy or metallic compound was checked, and of magnetic compounds only two oxides, whose O vacancies were 0.3 and 0.9 eV too high."}, "notes": ["It is in a supercell of 60 atoms that repeats every 10.7 Å.", "In the compound the chemical potential of S is at most its element's, and wherever it is lower, the vacancy costs less by as much.", "Only the neutral defect was calculated, though in a crystal with a gap a charged one may cost less."], "caution": "The crystal's structure or ground state is in some doubt; see the notes after the results.", "structure": {"cell": {"a": 3.315, "b": 13.579, "c": 3.934}, "sites": [["Si", "4a", 0, 0.0483, 0], ["S", "4a", 0, 0.3506, 0.4758]], "relaxed_in": "r²SCAN+rVV10", "starting_structure": "a calculated one from the Alexandria database"}, "values": {"formation_energy_with_its_atom_put_in_its_element_eV": 2.33, "the_same_with_no_atom_moved_eV": 2.99, "element_as": "orthorhombic S₈ (space group Fddd)", "change_of_net_moment_muB": 0.0}, "ground_state": {"method": "r²SCAN+rVV10", "program": "dft", "energy_above_hull_meV_per_atom": 76, "magnetic_order": "none"}, "notes_on_the_results": {"notes": ["Relaxing moves the nearest atoms: 2 Si by 0.17 Å inwards. The only distance that shortens by 0.4 Å or more, to under 3.6 Å, is Si–Si, from 3.32 to 2.57 Å.", "The crystal's gap in r²SCAN+rVV10 is 0.32 eV, and the vacancy leaves no level deep in it, and no free electrons or holes. Its filled levels lie in the valence band or near it, so any electrons that it frees lie that low, which doesn't rule out a deep donor.", "A learned potential (PET-OMat) gave DFT its first guess, and found no other low minimum by pushing the atoms around this vacancy. From the undistorted crystal, DFT reached the same energy.", "The remaining notes are on the crystal's structure and ground state.", "In r²SCAN+rVV10, a gap as narrow as this crystal's is often half the real one, or less."]}, "run_times": {"this_property": ["The learned potential PET-OMat, relaxations of a supercell with a vacancy (59 atoms, 1 defect position): 37 s on 16 vCPUs (Intel Xeon).", "r²SCAN+rVV10 relaxation in a fixed cell, 3 runs (8 k-points, 6 steps): from 12 s (59 atoms) to 33 s (60 atoms) on 16 vCPUs, summing to 75 s.", "r²SCAN+rVV10 single point, 7 runs: from 28 s (59 atoms, 8 k-points) to 48 s (59 atoms, 8 k-points, spin-polarised) on 16 vCPUs (Intel Xeon), summing to 4.2 min.", "r²SCAN+rVV10 single point, 2 runs (4 atoms): 8 s (120 k-points) and 40 s (540 k-points) on 4 vCPUs (Intel Xeon).", "Together these used 1.7 vCPU-hours.", "Its runs, timed or not, include those on the perfect crystal, but not any shared ones behind its element's energy."]}}